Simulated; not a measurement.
{"formula": "Tl3PbIn3Br8", "space_group": "R-3m", "property": "refractive index and optical absorption", "method": {"name": "r²SCAN+rVV10 by independent particles, moved to HSE06's gap, without excitons, local fields, phonons or spin–orbit coupling", "program": "dft", "known_error": "In our tests on 54 crystals with direct gaps over 1.2 eV, it missed the refractive index measured below the gap by 3% on average, while Abbe numbers were about a quarter too high, and absorption near the edge was often only half the measured."}, "notes": ["The onsets share the error of HSE06's gap. In our tests on 150 semiconductors to which it gave 1 to 4 eV, HSE06 missed the measured gap by 0.3 eV on average, and was up to about 1 eV too narrow in ionic ones.", "In our tests on five halides of Tl or Pb, HSE06's gap with the coupling was 0.4 to 1.0 eV narrower than the measured one.", "The remaining notes are on the crystal's structure and ground state.", "With spin–orbit coupling a gap in r²SCAN+rVV10 is usually too narrow, so it needn't be nearer the real one than the gap without."], "caution": "Some of these results are doubtful; see the notes after them.", "values": {"refractive_index_at_long_wavelengths": 2.22, "electronic_permittivity": 4.95, "refractive_index_at_589_nm": 2.42, "birefringence_at_long_wavelengths": 0.0, "birefringence_at_589_nm": 0.004, "abbe_number": null, "onset_of_direct_absorption_at_1_per_μm_eV": 2.39, "onset_above_band_gap_eV": 0.19, "onset_of_direct_absorption_at_10_per_μm_eV": 3.27, "direct_absorption_at_589_nm_per_μm": 0, "efficiency_of_an_ideal_solar_cell_0.5_μm_thick_by_direct_absorption_percent": 15.0}, "structure": {"cell": {"a": 9.26, "c": 22.836}, "sites": [["Tl", "9d", 0.5, 0, 0.5], ["Pb", "3a", 0, 0, 0], ["In", "9e", 0.5, 0, 0], ["Br", "6c", 0, 0, 0.2508], ["Br", "18h", 0.1555, 0.8445, 0.077]], "relaxed_in": "r²SCAN+rVV10", "starting_structure": "a calculated one from the Alexandria database"}, "ground_state": {"method": "r²SCAN+rVV10", "program": "dft", "energy_above_hull_meV_per_atom": 68, "magnetic_order": "none"}, "notes_on_the_results": {"notes": ["Every transition is moved up by 0.41 eV, which makes the least direct gap 2.19 eV, as in HSE06. That is also its band gap.", "The transition across r²SCAN+rVV10's least direct gap, at Γ, is allowed: its Kane energy 2|p|²/m is 1.72 eV, as a mean over polarisations (1.8 across c and 1.4 along c). That is summed over the 3 transitions within about 0.03 eV of the lowest.", "The polarisations' onsets lie close together: their spread, from where one reaches 1 per μm to where all do, is 0.02 eV.", "Up to 9 eV, the mean ε₂, smoothed by 0.1 eV, has peaks of 2.7 at 3.7 eV and 12 at 5.3 eV.", "The mean index rises by 0.1875 from 656 to 486 nm, for an Abbe number of 7.6, which doesn't count, since the crystal absorbs at or near those wavelengths.", "Sunlight (AM1.5G) offers 10.7 mA/cm² above the band gap of 2.19 eV, of which a film 500 nm thick on a mirror, with no reflection at its front, absorbs 8.6. With only the radiative loss of a perfect absorber with that gap, a film's efficiency would be 15.0%.", "Spin–orbit coupling, which is left out, narrows the least direct gap by 0.13 eV, and may move the onsets by as much. The absorption at 589 nm could then be much stronger.", "The remaining notes are on the crystal's structure and ground state.", "Spin–orbit coupling narrows the gap in r²SCAN+rVV10 little, if at all. In our tests on such compounds of Pb, Bi or Po, that gap was typically 20 to 30% narrower than HSE06's, which may itself be too wide."]}, "run_times": {"this_property": ["HSE06 single point (15 atoms, 16 k-points): 28 s on 16 vCPUs (Intel Xeon).", "r²SCAN+rVV10 single point with independent-particle optics (15 atoms, 3×3×3 k-mesh, 169 bands, k·p interpolation between the k-points): 74 s on 4 vCPUs (Intel Xeon).", "r²SCAN+rVV10 single point with independent-particle optics (15 atoms, 3×3×3 k-mesh, 1 k-point for the optics, 32 empty bands): 65 s on 4 vCPUs (Intel Xeon).", "Together these used 17 vCPU-minutes."]}}